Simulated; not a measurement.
{"formula": "KPdZrF7", "space_group": "Pnna", "property": "electric field gradients and quadrupole couplings", "method": {"name": "r²SCAN", "program": "dft", "known_error": "In our tests on 74 crystals, none a known magnet or with a U, 83 quadrupole couplings lay typically 10% from the measured ones, but small ones can be far off, and in four salts with nearly degenerate d orbitals Fe's Mössbauer splittings were mostly 1.6 to 3 times too large."}, "notes": ["The gradients are for atoms at rest. Vzz is the tensor's principal value of largest size. A coupling is the size of eQVzz/h, for the isotope's tabulated quadrupole moment Q (Stone, IAEA, INDC(NDS)-0833, 2021). A site's number counts its element's sites in the structure's order.", "The gradients are those of the magnetic state, whose order, uneven filling of the orbitals or slight distortion can give a site a gradient or an asymmetry that the structure's symmetry forbids. Where it makes a site's atoms differ, the largest is given. An NQR line leaves out the hyperfine field of that order, which would split it.", "The remaining notes are on the crystal's structure and ground state.", "r²SCAN can choose the wrong magnetic order, or give one to a crystal that really has none."], "caution": "Some of these results are doubtful; see the notes after them.", "values": {"sites": {"K": {"Vzz_1e21_V_per_m2": 1.76, "asymmetry": 0.04, "Vzz_axis": "at 68° to its shortest bond (to F)", "isotope": "39K", "quadrupole_coupling_size_MHz": 2.56, "highest_NQR_line_MHz": 1.28}, "Pd": {"Vzz_1e21_V_per_m2": null}, "Zr": {"Vzz_1e21_V_per_m2": 4.38, "asymmetry": 0.93, "isotope": "91Zr", "quadrupole_coupling_size_MHz": 18.6, "highest_NQR_line_MHz": 4.98}, "F1": {"Vzz_1e21_V_per_m2": -5.21, "asymmetry": 0.67}, "F2": {"Vzz_1e21_V_per_m2": 8.22, "asymmetry": 0.58}, "F3": {"Vzz_1e21_V_per_m2": 7.32, "asymmetry": 0.35}, "F4": {"Vzz_1e21_V_per_m2": 6.14, "asymmetry": 0.39}}}, "structure": {"cell": {"a": 11.458, "b": 7.946, "c": 6.34}, "sites": [["K", "4c", 0.25, 0, 0.228], ["Pd", "4d", 0.5983, 0.25, 0.25], ["Zr", "4d", 0.9069, 0.25, 0.25], ["F", "4d", 0.0814, 0.25, 0.25], ["F", "8e", 0.0467, 0.6729, 0.0534], ["F", "8e", 0.1064, 0.511, 0.6374], ["F", "8e", 0.2459, 0.7024, 0.9344]], "relaxed_in": "r²SCAN", "starting_structure": "a calculated one from the Materials Project"}, "ground_state": {"method": "r²SCAN", "program": "dft", "energy_above_hull_meV_per_atom": 20, "magnetic_order": "antiferromagnetic"}, "notes_on_the_results": {"notes": ["In 10²¹ V/m², Vzz comes out as +3.28 (asymmetry 0.35) at Pd. That isn't given as a value, since it's what is left of large parts that cancel, on which our codes have disagreed.", "Among the atoms of K, Vzz lies along 2 different directions.", "Where the asymmetry is near 1, Vzz's sign and axis say little.", "The remaining notes are on the crystal's structure and ground state.", "Without a U, the gap in r²SCAN of a compound with moments on an open d shell can be several times too narrow."]}, "run_times": {"this_property": ["r²SCAN single point with electric field gradients (80 atoms, 36 k-points, spin-polarised): 99 s on 16 vCPUs (AMD EPYC)."]}}